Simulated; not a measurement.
{"material": "amorphous B₅₅Si₂₄N₂₁ at 2.446 g/cm³", "nominal_atomic_percent": {"B": 55.0, "N": 21.0, "Si": 24.0}, "how_its_cells_were_made": "Learned potentials (NEPs) cooled 6 melts of about 100 atoms (starting temperature 3100 to 3600 K) at 6.8 to 29 K/ps, at the stated density. Of several coolings of each, the amorphous one of lowest energy was annealed by the learned potential PET-MAD. The amorphous ones were 6 from NEP89. VASP, in r²SCAN+rVV10 without spin, then relaxed each glass's atoms at 0 K. Springs hindered gas molecules from forming while it was hot. The density is an input. So fast a quench leaves far more dangling bonds than a real film has, and the composition may really crystallise or unmix.", "caution": "Some of these results are doubtful; see the notes after them.", "cell": "Number 2 of 6. One cell's values scatter about the glass's.", "atoms_in_the_cell": {"B": 55, "N": 21, "Si": 24}, "structure": {"method": "A learned potential's quench, last relaxed in r²SCAN+rVV10 by our DFT code.", "cubic_cell_side_angstrom": 10.199, "positions_angstrom": {"B": [[6.9, 9.22, 6.22], [6.59, 5.53, 7.89], [4.98, 8.42, 2.45], [1.17, 7.35, 8.2], [1.97, 6.51, 9.52], [0.47, 0.31, 7.19], [1.14, 5.53, 8.46], [7.77, 2.3, 0.95], [8.24, 7.5, 9.43], [5.71, 3.36, 3.77], [0.62, 6.35, 5.44], [3.13, 6.15, 5.18], [4.18, 3.11, 9.85], [0.15, 3.21, 0.21], [9.87, 6.32, 7.7], [7.75, 1.17, 9.84], [6.22, 4.78, 4.66], [4.47, 4.12, 4.94], [5.92, 4.72, 6.48], [1.07, 0.55, 1.3], [5.2, 4.02, 0.37], [6.21, 5.1, 9.7], [0.54, 1.45, 10.15], [7.62, 4.54, 8.86], [1.68, 1.55, 8.73], [2.94, 8.83, 10.14], [5.69, 6.69, 8.9], [8.46, 8.44, 2.02], [6.19, 7.08, 2.24], [8.37, 6.01, 8.4], [9.6, 4.6, 1.07], [8.72, 7.71, 3.55], [0.92, 2.0, 5.45], [6.13, 6.65, 0.47], [6.61, 8.13, 9.51], [8.72, 7.68, 5.98], [0.57, 2.2, 1.5], [4.46, 8.18, 5.86], [7.26, 3.4, 4.73], [6.88, 6.19, 3.57], [7.18, 7.28, 8.01], [7.49, 7.62, 0.88], [3.38, 8.36, 1.72], [6.81, 0.97, 1.11], [1.43, 8.19, 9.77], [2.18, 7.72, 6.83], [1.7, 2.59, 2.64], [9.16, 3.08, 1.45], [3.27, 2.11, 9.06], [4.19, 2.69, 3.28], [0.06, 2.44, 8.89], [9.15, 5.09, 4.14], [9.23, 0.9, 9.07], [4.57, 0.99, 8.46], [5.53, 6.15, 4.88]], "N": [[4.82, 3.77, 6.38], [1.96, 6.78, 5.74], [9.7, 6.71, 6.29], [9.03, 8.49, 4.75], [8.63, 3.72, 4.22], [9.64, 10.04, 8.11], [3.13, 4.79, 4.73], [7.65, 0.26, 6.0], [1.78, 0.49, 7.74], [7.59, 8.04, 6.78], [3.03, 3.16, 2.51], [4.39, 6.88, 5.24], [8.33, 6.24, 3.78], [5.61, 9.03, 5.62], [1.33, 3.15, 6.23], [0.99, 2.57, 4.0], [0.25, 0.77, 5.82], [0.39, 5.32, 4.45], [3.33, 8.61, 6.66], [8.83, 0.89, 3.57], [3.71, 1.15, 5.82]], "Si": [[9.43, 2.49, 3.31], [7.14, 1.94, 6.26], [9.82, 8.54, 8.91], [1.42, 3.57, 7.9], [8.2, 5.67, 0.22], [7.62, 10.14, 2.65], [1.55, 4.11, 4.81], [4.92, 2.05, 6.78], [1.26, 5.05, 0.58], [4.97, 0.19, 1.48], [1.65, 7.32, 1.43], [4.37, 6.51, 1.69], [5.64, 9.56, 3.91], [5.89, 2.77, 1.77], [9.05, 0.03, 5.03], [3.38, 4.4, 1.3], [2.47, 10.03, 2.54], [6.06, 10.18, 9.48], [3.9, 7.14, 9.6], [3.97, 0.92, 4.13], [3.36, 0.08, 7.17], [8.1, 2.64, 8.42], [3.03, 0.59, 0.16], [0.02, 9.0, 1.17]]}}, "density": {"method": "It's an input.", "g_per_cm3": 2.45}, "pressure": {"method": "The static pressure at that density, in r²SCAN+rVV10 by our DFT code.", "known_error": "It was within 1.5 GPa of VASP's in 19 films. It depends on the quench, and isn't a prediction of a deposited film's stress.", "gpa": -0.7}, "thermal_conductivity": {"method": "Calculated by the harmonic theory of Allen and Feldman, in r²SCAN+rVV10 without spin, by our plane-wave PAW DFT code. That relaxed the cell's atoms again at its volume, to 0.003 eV/Å, and found its force constants by perturbation theory, at 500 eV and the k-point (¼, ¼, ¼). They were interpolated to 4×4×4 wavevectors. The long-ranged forces of the Born charges are left out in this cell, where the filled and empty levels at that k-point, which may be a defect's, lie within 0.5 eV, and the levels there are smeared by 0.05 eV. A mode's diffusivity sums its couplings to the others by the heat flux, and we gave that sum's delta function a Gaussian's standard deviation of 1.8 meV, which is four spacings of the lower half of the modes. The modes have Bose–Einstein statistics, and the structure is frozen at every temperature. Anharmonicity, the long free paths of sound waves, any electrons' heat and a film's interfaces are left out.", "known_error": "It failed its check, and can read far too low. For 17 films of silicon nitride, silicon and carbon at room temperature, it gave a median 0.7 of the measured value, and 0.4 to 1.0 for eight in ten. It told them apart no better than one constant does. Hydrogenated silicon came out at a third of the measured value, and a bulk diamond-like carbon at under a tenth. Three carbon films read 0.8 to 1.5 at room temperature, and 0.4 to 0.9 at 100 K.", "cautions": ["Some of these results are doubtful; see the notes after them."], "at_300_k_w_per_m_k": 1.07, "along_x_y_and_z_at_300_k_w_per_m_k": [1.25, 1.08, 0.869], "by_temperature_w_per_m_k": {"100 K": 0.422, "150 K": 0.661, "200 K": 0.84, "250 K": 0.971, "300 K": 1.07, "400 K": 1.19, "500 K": 1.27, "600 K": 1.31}, "notes_on_the_results": {"cautions": ["In this cell, halving or doubling the Gaussian changes the value at 100 K by 14%."]}}, "notes_on_the_results": {"caution": ["Some or all of this glass's cells have partly unmixed, into domains about as wide as a cell. So the values can depend on the cell's size, and needn't be a uniform glass's."]}, "run_times": ["r²SCAN+rVV10 relaxation, perturbation theory and Allen–Feldman sums in our DFT code (100 atoms): 417 s on 16 vCPUs (AMD EPYC)."]}